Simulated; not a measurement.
{"formula": "TiCl3", "space_group": "C2/c", "property": "orbital make-up of the electronic states", "method": {"name": "r²SCAN+U+rVV10 (U = 1.4 eV on Ti), with Löwdin's projections of the states", "program": "our DFT code", "known_error": "In our tests on eleven compounds of Cr to Ni, VASP's U, which acts on other orbitals than our DFT code's, gave the d states 1 to 9 points more of the valence edge, in one made the lowest empty state another band's, and moved the d states' centre up by up to 0.4 eV and the anion's p down by up to 0.6 in the five where those were compared, while another choice of orbitals often changes a share by 10 to 60% of itself."}, "notes": ["Our DFT code projects the states on free atoms' orbitals, made orthogonal by Löwdin's method, and our own script averages over energy, so counts and shares are approximate.", "A shell's centre is the mean energy of the middle 80% of its filled states, over all its element's atoms, and its marks are the means around their 10% and 90% points. Its count includes its share of the bonds, so a formally empty shell has one too.", "Energies are from the valence-band top, and states are counted down to −17 eV. A shell may have gaps between its marks, so its centre is a mean and needn't be a level. Weight in a distant band can pull a mark far out, and the centre too.", "The U lowers the filled states of the shell that it acts on and raises the empty ones, so these figures depend on its size.", "The shares of the highest filled and the lowest empty state are means over any states that are degenerate with them. Those within 0.3 eV can differ, since a flatter band nearby can outweigh that state.", "The rest of the states lies in shells that aren't named, such as most elements' outer s, or in no orbital, as between the atoms. Most metals' empty p shells aren't projected on, so their neighbours' counts and shares take in part of that weight.", "The remaining notes are on the crystal's structure and ground state.", "In our tests on five chlorides and bromides, the gap in r²SCAN with a U was up to 1.5 eV too narrow.", "r²SCAN+U+rVV10 can choose the wrong magnetic order, or give one to a crystal that really has none.", "A U can give moments to a compound with one d electron that really has none, as it does the metal SrVO₃, and VO₂, whose ions really pair.", "With a U, an order of the d orbitals can distort a crystal far more than it really does."], "caution": "The crystal's structure or ground state is in some doubt; see the notes after the results.", "values": {"filled_shells": {"Ti 3d": {"electrons_per_atom": 2.4, "centre_eV": -2.57, "lower_mark_eV": null, "upper_mark_eV": -0.1}, "Cl 3p": {"electrons_per_atom": 5.4, "centre_eV": -3.26, "lower_mark_eV": -4.6, "upper_mark_eV": -2.0}}, "shares_within_0.3_eV_of_the_valence_band_top_percent": {"Ti 3d": 79, "Cl 3p": 19, "the rest": 1}, "shares_within_0.3_eV_of_the_conduction_band_bottom_percent": {"Ti 3d": 86, "Cl 3p": 12, "the rest": 2}, "shares_of_the_highest_filled_state_percent": {"Ti 3d": 80, "Cl 3p": 19, "the rest": 1}, "shares_of_the_lowest_empty_state_percent": {"Ti 3d": 85, "Cl 3p": 13, "the rest": 2}}, "structure": {"cell": {"a": 6.107, "b": 10.847, "c": 11.642, "beta": 90.56}, "sites": [["Ti", "4e", 0, 0.0062, 0.25], ["Ti", "4e", 0, 0.328, 0.25], ["Cl", "8f", 0.149, 0.1673, 0.1291], ["Cl", "8f", 0.181, 0.1564, 0.6315], ["Cl", "8f", 0.1806, 0.4907, 0.1317]], "relaxed_in": "r²SCAN+U+rVV10 (U = 1.4 eV on Ti)", "starting_structure": "a measured one from the Crystallography Open Database"}, "ground_state": {"method": "r²SCAN+U+rVV10", "program": "our DFT code", "energy_above_hull_meV_per_atom": 0, "magnetic_order": "antiferromagnetic", "kind_of_order_is_decided_in_this_method": false}, "notes_on_the_results": {"notes": ["Part of Ti 3d lies far down, among the s bands, which pull its lower mark down to −7.5 eV, so that isn't given as a value.", "The remaining notes are on the crystal's structure and ground state.", "The crystal's relaxation began in space group P-31c with 16 atoms in the primitive cell, and didn't keep that symmetry.", "The magnetic order is undecided, since the lowest states are too close to rank with confidence.", "The electrons with a U may settle in several states, and this is the lowest that a search found in this cell."]}, "run_times": {"this_property": ["Our DFT code, r²SCAN+U+rVV10 single point with density of states (32 atoms, 36 k-points, 225-point k-mesh for the density of states, spin-polarised): 2.7 min on 16 vCPUs (Intel Xeon)."]}}